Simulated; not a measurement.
{"formula": "Cu2HgSiTe3S", "space_group": "Cm", "property": "surface energy and band edges", "of": {"face": "(0 0 1)", "terminations": ["half a plane of Cu, with 2 Te at 1.44 Å beneath it as cut", "half a plane of Cu, with Te at 1.08 Å beneath it as cut"]}, "method": {"name": "r²SCAN+rVV10 on a slab", "program": "dft"}, "notes": ["The cut leaves half of one plane on each side, and a face that ends in a whole plane can have very different values.", "The cut breaks 8.4 Cu–Te (2.56 to 2.60 Å) and 2.8 Cu–S (2.27 Å) bonds per nm², for the two new faces together.", "The slab's two sides differ, so its energy and stress are their means, and any pair of numbers is in the order of the terminations.", "The slab is bare and stoichiometric. A learned potential (PET-OMat) chose its cut.", "The values leave out spin–orbit coupling.", "The remaining notes are on the crystal's structure and ground state.", "r²SCAN+rVV10 puts Cu's and Ag's filled d levels too high, so such a compound's gap is typically 0.6 to 1.1 eV too narrow, and can close."], "caution": "Some of these results are doubtful; see the notes after them.", "structure": {"cell": {"a": 8.411, "b": 8.466, "c": 7.002, "beta": 125.91}, "sites": [["Cu", "4b", 0, 0.2233, 0], ["Hg", "2a", 0.5018, 0, 0.4775], ["Si", "2a", 0.0093, 0, 0.455], ["Te", "2a", 0.6353, 0, 0.1895], ["Te", "4b", 0.1296, 0.2261, 0.7465], ["S", "2a", 0.0992, 0, 0.2227]], "relaxed_in": "r²SCAN+rVV10", "starting_structure": "a calculated one from the Open Quantum Materials Database", "slab": {"atoms": 32, "thickness_A": 22.7, "surface_cell": {"a": 5.97, "b": 5.97, "gamma": 90.4}}}, "values": {"mean_surface_energy_J_per_m2": null, "ionisation_energy_eV": null, "electron_affinity_eV": null}, "ground_state": {"method": "r²SCAN+rVV10", "program": "dft", "energy_above_hull_meV_per_atom": 45, "magnetic_order": "none"}, "notes_on_the_results": {"notes": ["As cut, the slab seems to have an electric field inside, from a polar cut or from charge that passes between its sides, and it wasn't relaxed. Another termination of this face needn't have one. Such a field tilts a slab's levels, and makes its energy depend on its thickness. So its figures are unreliable, and none is given as a value."], "on_the_method": {"known_error": "None applies, since it gives no value."}}, "run_times": {"this_property": ["The learned potential PET-OMat, first guess at the structure, which DFT may not use (8 atoms): 10 s on 4 vCPUs (Intel Xeon).", "The learned potential PET-OMat, screening and relaxations of candidate slabs, 4 runs (at most 128 atoms): from 43 s (1 face) to 4.3 min (13 faces) on 16 vCPUs (AMD EPYC), summing to 8.3 min.", "r²SCAN+rVV10 single point, 20 runs: from 15 s (16 atoms, 84 k-points) to 3.5 min (64 atoms, 40 k-points, cell with vacuum) on 16 vCPUs (AMD EPYC), summing to 26 min.", "r²SCAN+rVV10 single point, 8 runs: from 10 s (8 atoms, 128 k-points) to 3.7 min (48 atoms, 12 k-points, cell with vacuum) on 4 vCPUs, summing to 7.5 min.", "r²SCAN+rVV10 relaxation in a fixed cell (48 atoms, 8 k-points, cell with vacuum, 7 steps): 7 s on one H100 GPU.", "r²SCAN+rVV10 relaxation in a fixed cell, 4 runs (cell with vacuum): from 87 s (40 atoms, 16 k-points, 7 steps) to 2.9 min (64 atoms, 8 k-points, 7 steps) on 16 vCPUs (AMD EPYC), summing to 7.9 min.", "r²SCAN+rVV10 relaxation in a fixed cell (24 atoms, 16 k-points, cell with vacuum, 6 steps): 1.7 min on 4 vCPUs (Intel Xeon 6975P-C).", "r²SCAN+rVV10 single point with band energies, 3 runs (cell with vacuum): from 72 s (40 atoms, 16 k-points, bands at 20 k-points) to 2.4 min (64 atoms, 12 k-points, bands at 17 k-points) on 16 vCPUs (AMD EPYC), summing to 5.8 min.", "r²SCAN+rVV10 single point with band energies, 2 runs (8 atoms, bands at 1 k-point): 14 s (75 k-points) and 16 s (100 k-points) on 4 vCPUs (AMD EPYC).", "HSE06 single point with band energies, 2 runs (8 atoms, 75 k-points): 26 s (bands at 2 k-points) and 45 s (bands at 5 k-points) on 16 vCPUs (AMD EPYC).", "HSE06 single point (8 atoms, 75 k-points): 67 s on 16 vCPUs (AMD EPYC).", "HSE06 single point, 3 runs (cell with vacuum): from 88 s (24 atoms, 9 k-points) to 4.6 min (48 atoms, 6 k-points) on 16 vCPUs (AMD EPYC), summing to 11 min.", "Together these used 17 vCPU-hours and 7 s of an H100.", "These runs were for 6 cuts of its faces together."]}}